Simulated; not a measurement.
{"formula": "CsCr2SnO8", "space_group": "C2/m", "property": "magnetocrystalline anisotropy and orbital moments", "method": {"name": "r²SCAN with spin–orbit coupling, by second variation with a local stand-in for r²SCAN's exchange–correlation kernel in the spins' response", "program": "dft", "known_error": "On 20 ferromagnetic metals in our tests, given their measured structures and orders, it had the measured easy direction for 15 and the anisotropy constant within a factor of two for 10, but another order can reverse its sign."}, "notes": ["These values belong to the calculated collinear order, which may well not be the real one, and another order would have others.", "The finest k-mesh has 1,568 points, with 121 empty bands and a smearing of 0.1 eV.", "The remaining notes are on the crystal's structure and ground state.", "r²SCAN+U can choose the wrong magnetic order, or give one to a crystal that really has none."], "caution": "The crystal's structure or ground state is in some doubt; see the notes after the results.", "values": {"anisotropy_constant_MJ_per_m3": null}, "structure": {"cell": {"a": 8.75, "b": 5.62, "c": 8.603, "beta": 97.34}, "sites": [["Cs", "2a", 0, 0, 0], ["Cr", "4i", 0.3835, 0, 0.6915], ["Sn", "2c", 0, 0, 0.5], ["O", "4i", 0.2347, 0, 0.5475], ["O", "4i", 0.324, 0, 0.8596], ["O", "8j", 0.0102, 0.2523, 0.3283]], "relaxed_in": "r²SCAN+U (U = 1 eV on Cr)", "starting_structure": "a calculated one from the Alexandria database"}, "ground_state": {"method": "r²SCAN+U", "program": "dft", "energy_above_hull_meV_per_atom": 79, "magnetic_order": "ferromagnetic", "kind_of_order_is_decided_in_this_method": false}, "notes_on_the_results": {"notes": ["None of the figures below is given as a value, since it is an oxide or a halide that comes out as a metal, which is often false and then spoils the anisotropy.", "Spin–orbit coupling is added to the collinear state by second variation. In r²SCAN the spin moments within atomic spheres are Cr 0.39 μB. This calculation leaves out the U, so its moments and gap differ from the ground state's. The net spin moment gives μ₀M = 0.06 T.", "The easiest direction comes out as [0.98 0 1]. Spins along b cost 0.0128 meV per magnetic atom more, and along [1 0 −1], the hardest, 0.0305. The barrier between the first two is K = 0.0196 MJ/m³, to within about 0.0037 from the k-points and their smearing.", "Orbital moments within atomic spheres, in second variation, with the spins along [0.98 0 1] and then along b, and positive where parallel to the atom's spin: Cr −0.009 and −0.006 μB.", "The remaining notes are on the crystal's structure and ground state.", "The magnetic order is undecided, since the lowest states are too close to rank with confidence.", "The ground state's Fermi level lies about 0.5 eV above a gap of about 2.0 eV, with 1 electron between them for every 12 atoms.", "The crystal comes out as a metal with its U, which suits insulators: a U favours moments, and an order of charges or orbitals that would open a gap can be missed."]}, "run_times": {"this_property": ["r²SCAN single point with force-theorem magnetic anisotropy, 2 runs (12 atoms, 196 k-points, spin-polarised): 56 s and 88 s (1,568-point k-mesh for the non-self-consistent bands) on 16 vCPUs.", "pymatgen, Ewald sums of magnetic dipoles: 2 s on 4 vCPUs (Intel Xeon).", "Together these used 39 vCPU-minutes."]}}